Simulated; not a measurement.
{"formula": "AcNpN3", "space_group": "R-3c", "property": "vacancy", "of": {"defect": "Ac vacancy", "charge": 0}, "method": {"name": "r²SCAN supercell, relaxed in a fixed cell", "program": "dft", "known_error": "In 25 pure metals the vacancy's energy was 0.3 eV from the measured one on average and up to 1.1 eV off, and five vacancies other than O's in compounds with a gap were 0.2 to 1.1 eV too low; no alloy or metallic compound was checked, and of magnetic compounds only two oxides, whose O vacancies were 0.3 and 0.9 eV too high."}, "notes": ["It is in an antiferromagnetic supercell of 70 atoms that repeats every 10.5 Å.", "In the compound the chemical potential of Ac is at most its element's, and wherever it is lower, the vacancy costs less by as much.", "Only the neutral defect was calculated, though in a crystal with a gap a charged one may cost less.", "The values leave out spin–orbit coupling.", "The remaining notes are on the crystal's structure and ground state.", "A partly filled 5f shell has several states in r²SCAN, and a calculation can end in one that is up to 0.1 eV per atom above the lowest, with another gap and another ranking of the magnetic orders.", "The ground state's moments on neptunium are the spins alone, without the orbital moments that spin–orbit coupling brings. The real moments on neptunium, and their order, may be quite different, or they may vanish.", "r²SCAN puts the filled 5f levels of neptunium too high and the empty ones too low, so the real gap may be much wider than r²SCAN's.", "With spin–orbit coupling a gap in r²SCAN is usually too narrow, so it needn't be nearer the real one than the gap without.", "r²SCAN can choose the wrong magnetic order, or give one to a crystal that really has none."], "caution": "Some of these results are doubtful; see the notes after them.", "structure": {"cell": {"a": 6.058, "c": 14.615}, "sites": [["Ac", "6a", 0, 0, 0.25], ["Np", "6b", 0, 0, 0], ["N", "18e", 0.4423, 0, 0.25]], "relaxed_in": "r²SCAN", "starting_structure": "a guess, made by putting other elements into another crystal's structure, and relaxing or resizing it with learned potentials"}, "values": {"formation_energy_with_its_atom_put_in_its_element_eV": 8.09, "the_same_with_no_atom_moved_eV": 10.4, "element_as": "fcc Ac (space group Fm-3m)", "change_of_net_moment_muB": 1.0}, "ground_state": {"method": "r²SCAN", "program": "dft", "energy_above_hull_meV_per_atom": 0, "magnetic_order": "antiferromagnetic"}, "notes_on_the_results": {"notes": ["Relaxing moves the nearest atoms: 9 N by 0.10 to 0.34 Å outwards.", "The crystal's gap in r²SCAN is 1.16 eV, and the vacancy leaves 6.0 empty states in it, about 0.7 eV above the valence band.", "The vacancy is set against the supercell relaxed without it, which lies 0.08 eV under the undistorted crystal. A learned potential (PET-OMat) gave DFT its first guess. It finds the crystal itself ready to distort, as DFT does, so it didn't look for other minima, and one may be lower. Seven further starting structures for DFT had a new bond between two of the vacancy's anions, or one anion moved into the empty site. One of the second kind gave the lowest form. Its lead over the other forms may include the crystal's own gain. Also relaxed: the same site from a starting structure with an anion in the empty site, 0.06 eV higher (its largest move is N's 0.39 Å); the same site from a starting structure with bonded anions, 0.31 eV higher (its largest move is N's 1.22 Å, its shortest new contact is N–N at 1.26 Å and its highest filled level lies about 0.3 eV above the valence band); the same site from a starting structure with bonded anions, 0.59 eV higher (its largest move is N's 1.40 Å, its shortest new contact is N–N at 1.25 Å and its highest filled level lies about 0.4 eV above the valence band); the same site from its first guess, 0.59 eV higher; the same site from the undistorted crystal, 0.61 eV higher; the same site from a starting structure with bonded anions, 0.65 eV higher; the same site from a starting structure with bonded anions, 0.72 eV higher.", "The supercell may have ended in another state of the 5f electrons than the perfect crystal, which would shift this energy."]}, "run_times": {"this_property": ["The learned potential PET-OMat, relaxations of a supercell with a vacancy (69 atoms, 1 defect position): 59 s on 16 vCPUs (Intel Xeon).", "r²SCAN relaxation in a fixed cell, 10 runs (2×2×2 k-mesh, spin-polarised): from 7.8 min (69 atoms, 10 steps) to 2.6 h (69 atoms, 34 steps) on 16 vCPUs, summing to 11 h.", "r²SCAN single point, 7 runs (spin-polarised): from 67 s (10 atoms, 189 k-points) to 41 min (69 atoms, 3×3×3 k-mesh) on 16 vCPUs, summing to 1.8 h.", "r²SCAN single point (10 atoms, 56 k-points, spin-polarised): 2.9 min on 4 vCPUs (Intel Xeon).", "Together these used 213 vCPU-hours.", "Its runs, timed or not, include those on the perfect crystal, but not any shared ones behind its element's energy."]}}